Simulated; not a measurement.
{"formula": "InBiPo", "space_group": "Pnma", "property": "orbital make-up of the electronic states", "method": {"name": "r²SCAN+rVV10, with Löwdin's projections of the states", "program": "our DFT code", "known_error": "In our tests on 61 crystals, our DFT code and VASP agreed within 0.05 eV on a centre and 1 point on a share nine times in ten, but another choice of orbitals often changes a share by 10 to 60% of itself, and typically moves a centre by 0.1 eV, or by 0.3 for an early metal's d and 0.7 for a metal's p."}, "notes": ["Our DFT code projects the states on free atoms' orbitals, made orthogonal by Löwdin's method, and our own script averages over energy, so counts and shares are approximate.", "A shell's centre is the mean energy of the middle 80% of its filled states, over all its element's atoms, and its marks are the means around their 10% and 90% points. Its count includes its share of the bonds, so a formally empty shell has one too.", "Energies are from the valence-band top, and states are counted down to −17 eV. A shell may have gaps between its marks, so its centre is a mean and needn't be a level. Weight in a distant band can pull a mark far out, and the centre too.", "The shares of the highest filled and the lowest empty state are means over any states that are degenerate with them. Those within 0.3 eV can differ, since a flatter band nearby can outweigh that state.", "The rest of the states lies in shells that aren't named, such as most elements' outer s, or in no orbital, as between the atoms.", "These states are calculated without spin–orbit coupling, which would split Bi 6p, In 5p and Po 6p, and could mix or swap the make-up of the band edges.", "The remaining notes are on the crystal's structure and ground state.", "Nearly all the compounds of Po from which the hull is built are copies of like elements' compounds, so a missing competing phase is likelier than usual.", "Without spin–orbit coupling, the gap in r²SCAN+rVV10 of a compound of Pb, Bi or Po can be far wider than the real one, as it is in PbTe and Bi₂Te₃.", "With spin–orbit coupling a gap in r²SCAN+rVV10 is usually too narrow, so it needn't be nearer the real one than the gap without."], "values": {"filled_shells": {"In 5s": {"electrons_per_atom": 1.3, "centre_eV": -5.44, "lower_mark_eV": -9.0, "upper_mark_eV": -2.6}, "In 5p": {"electrons_per_atom": 1.7, "centre_eV": null, "lower_mark_eV": null, "upper_mark_eV": -1.2}, "Bi 6s": {"electrons_per_atom": 1.8, "centre_eV": -10.54, "lower_mark_eV": -12.0, "upper_mark_eV": -6.2}, "Bi 6p": {"electrons_per_atom": 3.1, "centre_eV": -2.19, "lower_mark_eV": -5.7, "upper_mark_eV": -0.8}, "Po 6p": {"electrons_per_atom": 4.2, "centre_eV": -2.66, "lower_mark_eV": -5.6, "upper_mark_eV": -1.0}}, "shares_within_0.3_eV_of_the_valence_band_top_percent": {"Bi 6p": 52, "Po 6p": 34, "In 5p": 6, "Bi 6s": 4, "In 5s": 1, "the rest": 3}, "shares_within_0.3_eV_of_the_conduction_band_bottom_percent": {"Bi 6p": 44, "In 5p": 16, "In 5s": 14, "Po 6p": 12, "Bi 6s": 5, "the rest": 10}, "shares_of_the_highest_filled_state_percent": {"Bi 6p": 49, "Po 6p": 39, "In 5p": 4, "Bi 6s": 4, "In 5s": 1, "the rest": 3}, "shares_of_the_lowest_empty_state_percent": {"Bi 6p": 51, "In 5p": 14, "In 5s": 12, "Po 6p": 7, "Bi 6s": 6, "the rest": 10}}, "structure": {"cell": {"a": 17.401, "b": 4.49, "c": 5.535}, "sites": [["In", "4c", 0.1693, 0.25, 0.1448], ["Bi", "4c", 0.0328, 0.25, 0.8421], ["Po", "4c", 0.331, 0.25, 0.995]], "relaxed_in": "r²SCAN+rVV10", "starting_structure": "a guess, made by putting other elements into another crystal's structure, with its cell estimated from like compounds, by learned potentials and a fit to DFT's volumes"}, "ground_state": {"method": "r²SCAN+rVV10", "program": "our DFT code", "energy_above_hull_meV_per_atom": 0, "magnetic_order": "none"}, "notes_on_the_results": {"notes": ["Part of In 5p lies far down, among the s bands, which pull its lower mark down to −12.8 eV, and can pull its centre too, which comes out at −4.00 eV, so neither is given as a value."]}, "run_times": {"this_property": ["Our DFT code, r²SCAN+rVV10 single point with density of states (12 atoms, 126 k-points, 520-point k-mesh for the density of states): 91 s on 16 vCPUs (Intel Xeon)."]}}